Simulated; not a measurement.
{"formula": "BaZnTe2O7", "space_group": "Ama2", "property": "point defect", "of": {"defect": "Zn vacancy"}, "method": {"name": "DD-RSH-CAM supercell at one k-point, with the atoms held where r²SCAN left them after a search in PBEsol, and corrected for its size", "program": "VASP 6.6.1, with our DFT code for the band gap and the permittivities, and pydefect 0.10.1 for the correction"}, "notes": ["Charges from +2 to −2 were calculated, in a supercell of 88 atoms whose images lie 10.2 Å apart. There, at one mean-value k-point, away from Γ, VASP relaxed 16 defect structures with PBEsol, and then, with r²SCAN, the best at each charge that the defect held. A relaxation stops, often at its first step in the second functional, once it is predicted to gain under 4 meV more in the first or 8 meV in the second, and that gain is counted. One that runs out of steps may have up to 50 meV left. The size correction (after Kumagai and Oba) uses a static permittivity of 9.3 to 19.0 by axis.", "Only the nearest neighbours are listed, so longer bonds may be left out.", "In our tests on nine oxides of Zn, Cd or main-group metals, DD-RSH-CAM's gap was always wider than the measured one, by 0.7 eV on average. So this gap may be too wide, and levels may lie nearer one edge or both than is given.", "The remaining notes are on the crystal's structure and ground state.", "The gap of an oxide of Zn, Cd, In or tetravalent Sn in r²SCAN is often half the real one."], "caution": "Some of these results are doubtful; see the notes after them.", "structure": {"cell": {"a": 5.56, "b": 15.405, "c": 7.323}, "sites": [["Ba", "4b", 0.25, 0.2105, 0], ["Zn", "4b", 0.25, 0.1152, 0.4838], ["Te", "4b", 0.25, 0.4223, 0.7385], ["Te", "4b", 0.25, 0.4266, 0.2547], ["O", "4a", 0, 0, 0.1287], ["O", "4b", 0.25, 0.3654, 0.4985], ["O", "4b", 0.25, 0.4841, 0.9669], ["O", "8c", 0.006, 0.1443, 0.6894], ["O", "8c", 0.0061, 0.3442, 0.8092]], "relaxed_in": "r²SCAN", "starting_structure": "a measured one from the Crystallography Open Database"}, "values": {"host_band_gap_eV": 5.19, "stable_charges": [1, -1, -2], "further_charges_may_be_stable": true, "transition_levels": [{"charges": "+1/-1", "above_valence_band_eV": 1.24, "below_conduction_band_eV": 3.95}, {"charges": "-1/-2", "above_valence_band_eV": 1.61, "below_conduction_band_eV": 3.58}]}, "ground_state": {"method": "r²SCAN", "program": "our DFT code", "energy_above_hull_meV_per_atom": 0, "magnetic_order": "none"}, "notes_on_the_results": {"notes": ["VASP then ran DD-RSH-CAM on five of the defect's structures and on the perfect cell, with the atoms held. Those are the states that were stable in r²SCAN or might become so, and the hybrid hasn't tested any other charge. The valence-band top is the perfect cell's highest level, moved by r²SCAN's step from its k-point to the true top, and the gap of 5.2 eV is DD-RSH-CAM's by our DFT code. These values leave out spin–orbit coupling, which hardly changes the ground state's gap. DD-RSH-CAM's share of exact exchange falls from 100% at short range to 25% at long range, which is the inverse of the crystal's electronic permittivity, and is half way between at 0.3 Å.", "As the Fermi level rises through the gap, the defect's charge goes from +1 to −1, then −2. (+1/−1) lies 1.24 eV above the valence-band top and 3.95 eV below the conduction-band bottom. It takes more than one electron at once (negative U), and there the charge 0 lies 1.22 eV higher. (−1/−2) lies 1.61 eV above the valence-band top and 3.58 eV below the conduction-band bottom.", "Counting from the valence-band top, the study from r²SCAN's energies, in HSE06's gap of 3.6 eV, has (+2/+1) at 0.05 eV; (+1/−1) unsettled at 0.25 eV; (−1/−2) at 1.24 eV. That puts (+2/+1) 3.52 eV and (−1/−2) 2.34 eV below HSE06's conduction-band bottom. Not all of that study's levels are settled.", "At a charge of −1, with one unpaired electron and 79% of the atoms' spin on one O, its 5 nearest O (at first 2.01 to 2.08 Å away) move about 0.15 Å outwards. At a charge of +1, with one unpaired electron and 93% of the atoms' spin on two O, one O atom nearby moves 1.4 Å, and then has 1 O at 1.32 Å. At a charge of −2, its 5 nearest O (at first 2.01 to 2.08 Å away) move about 0.15 Å outwards.", "At a charge of −1, DD-RSH-CAM leaves a force of 5.9 eV/Å, net of any in the perfect cell, on an atom, so that state might gain up to some tenths of an eV by relaxing.", "The study in r²SCAN has these doubts, which the hybrid hasn't tested. Two or more of the vacancy's holes can bond the anions around it in many ways, and the search began from few of those. In our tests on cations' vacancies a wider one lowered some states by over 1 eV, and changed the stable charges of 25 of 38, mostly by adding a positive one low in the gap. So at the charges that hold that many holes the energy may be too high, and a stable charge or a level may be missing or wrong."], "on_the_method": {"known_error": "This sort of defect wasn't checked systematically, but donors' levels deeper than 0.1 eV were 0.4 eV from measured ones on average, and anion vacancies' 0.2 eV."}}, "run_times": {"this_property": ["Our DFT code, r²SCAN DFPT permittivity and Born charges with their ground state (22 atoms, 48 k-points, further k-points of its own for the field's response): 41 s on 16 vCPUs (AMD EPYC).", "Our DFT code, RPA@r²SCAN dielectric matrix at one q-point with its ground state (22 atoms, 4 k-points, 1,308 empty bands, 150 eV screening cutoff): 50 s on 16 vCPUs (AMD EPYC).", "Our DFT code, DD-RSH-CAM single point (22 atoms, 36 k-points): 2.1 min on 16 vCPUs (AMD EPYC).", "Our DFT code, DD-RSH-CAM's screened stand-in single point with band energies (22 atoms, 36 k-points, bands at 2 k-points): 2.7 min on 16 vCPUs (AMD EPYC).", "Our DFT code, r²SCAN single point (22 atoms, 36 k-points): 19 s on 4 vCPUs (AMD EPYC).", "Our DFT code, HSE06 single point with band energies (22 atoms, 36 k-points, bands at 2 k-points): 2.7 min on 16 vCPUs (AMD EPYC).", "Our DFT code, r²SCAN single point with band energies (22 atoms, 64 k-points, bands at 4 k-points): 25 s on 4 vCPUs (AMD EPYC).", "Our DFT code, r²SCAN DFPT Γ-point phonons, permittivity and Born charges with their ground state (22 atoms, 48 k-points, further k-points of its own for the field's response): 2.1 min on 16 vCPUs (AMD EPYC).", "pydefect, finite-size charge corrections, 21 runs: 2 to 4 s each on 4 vCPUs, summing to 62 s.", "Its runs, timed or not, include those on the perfect crystal, and the semilocal search for the defect's structures."]}}